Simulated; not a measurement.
{"formula": "Ni3PtO6", "space_group": "R3", "property": "magnetic moments under pressure", "method": {"name": "r²SCAN+U (U = 2.4 eV on Ni), from cells of slightly less and more volume with the shape and atoms relaxed, at 0 K", "program": "dft", "known_error": "In our tests of r²SCAN on three strongly magnetic metals, the net moment's fall with pressure was within 12% of the measured one in two of them, but three times too small in YFe₂, and in 29 crystals whose d ln m/d ln V was 1 or more, another meta-GGA found no magnetic order in half, and typically differed by a factor of two in the rest."}, "notes": ["The values leave out spin–orbit coupling.", "The remaining notes are on the crystal's structure and ground state.", "r²SCAN+U can choose the wrong magnetic order, or give one to a crystal that really has none."], "caution": "The crystal's structure or ground state is in some doubt; see the notes after the results.", "values": {"log_moment_slope_with_log_volume": 1.0, "hydrostatic_bulk_modulus_GPa": 194}, "structure": {"cell": {"a": 5.025, "c": 13.569}, "sites": [["Ni", "3a", 0, 0, 0], ["Ni", "3a", 0, 0, 0.199], ["Ni", "3a", 0, 0, 0.4926], ["Pt", "3a", 0, 0, 0.6906], ["O", "9b", 0.0106, 0.7014, 0.5961], ["O", "9b", 0.0283, 0.3614, 0.7606]], "relaxed_in": "r²SCAN+U (U = 2.4 eV on Ni)", "starting_structure": "a calculated one from the Alexandria database"}, "ground_state": {"method": "r²SCAN+U", "program": "dft", "energy_above_hull_meV_per_atom": 17, "magnetic_order": "ferromagnetic"}, "notes_on_the_results": {"notes": ["With 2% less and more volume (steps of 0.02 in ln V), and the shape and atoms relaxed, in the same magnetic order, the pressure changes by +4.08 and −3.69 GPa, which is a bulk modulus of 194 GPa. Each 1% of volume changes a by 0.30% and c by 0.39%.", "The integral of the spin density's size, which is 0.52 μB per atom, changes by −1.96% when squeezed and by +2.05% when stretched, so d ln m/d ln V is 1.00. The net moment doesn't change.", "The remaining notes are on the crystal's structure and ground state.", "The Ni ions lie on a symmetry axis and, by a rough count from the net moment, may have their d level partly filled, and no run started from a Jahn–Teller distortion that alternates from ion to ion. So r²SCAN+U could have missed a gap that needs such a distortion, or an order of the orbitals or charges.", "The crystal comes out as a metal with its U, which suits insulators: a U favours moments, and an order of charges or orbitals that would open a gap can be missed."]}, "run_times": {"this_property": ["r²SCAN+U relaxation in a fixed cell, 5 runs (10 atoms, 10×10×10 k-mesh, spin-polarised): from 28 s (1 step) to 68 s (5 steps) on 16 vCPUs (AMD EPYC), summing to 4.0 min."]}}